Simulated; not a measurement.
{"formula": "Cs5CuBi2", "space_group": "R-3m", "property": "effective masses", "method": {"name": "r²SCAN+rVV10 without spin–orbit coupling or phonons, as the bare bands' conductivity masses, averaged over each edge's carriers at 300 K", "program": "The DFT code and BoltzTraP2 26.3.1", "known_error": "Without spin–orbit coupling, masses in compounds of Tl, Pb, Bi, Po or At can be far off, and in our tests on two lead chalcogenides were about four times the measured ones or more."}, "notes": ["A carrier's mass is the harmonic mean over directions.", "The distance to the next band is the least at one k-point, among the states within 0.1 eV of the edge.", "Spin–orbit coupling on its heavy atoms can change the masses markedly.", "Coordinates of k are in the reciprocal axes of the conventional cell.", "The remaining notes are on the crystal's structure and ground state.", "With spin–orbit coupling a gap in r²SCAN+rVV10 is usually too narrow, so it needn't be nearer the real one than the gap without."], "caution": "The crystal's structure or ground state is in some doubt; see the notes after the results.", "structure": {"cell": {"a": 6.471, "c": 29.751}, "sites": [["Cs", "3a", 0, 0, 0], ["Cs", "6c", 0, 0, 0.1433], ["Cs", "6c", 0, 0, 0.2842], ["Cu", "3b", 0, 0, 0.5], ["Bi", "6c", 0, 0, 0.4142]], "relaxed_in": "r²SCAN+rVV10", "starting_structure": "a calculated one from the Alexandria database"}, "values": {"electron_mass_mₑ": 0.21, "electron_masses_by_direction_mₑ": {"in the ab plane": 0.21, "along c": 0.19}, "electron_density_of_states_mass_mₑ": 0.2, "effective_density_of_conduction_states_at_300_K_per_cm3": 2.2e+18, "conduction_bottom_at": "Γ", "distance_to_the_next_conduction_band_eV": 0.69, "hole_mass_mₑ": 1.1, "hole_masses_by_direction_mₑ": {"in the ab plane": 1.2, "along c": 0.88}, "hole_density_of_states_mass_mₑ": 2.2, "effective_density_of_valence_states_at_300_K_per_cm3": 8.5e+19, "valence_top_at": "zone-boundary point k = (0.5, 0, 0.5)", "distance_to_the_next_valence_band_eV": 0.22}, "ground_state": {"method": "r²SCAN+rVV10", "program": "dft", "energy_above_hull_meV_per_atom": 31, "magnetic_order": "none"}, "notes_on_the_results": {"notes": ["The remaining notes are on the crystal's structure and ground state.", "At its size, the gap in r²SCAN+rVV10 is typically 20 to 40% too narrow, by our tests, and can be under half the real one."]}, "run_times": {"this_property": ["r²SCAN+rVV10 single point with band energies, 2 runs (8 atoms, 36 k-points): 19 s (bands at 28 k-points) and 22 s (bands at 41 k-points) on 4 vCPUs (Intel Xeon).", "r²SCAN+rVV10 single point with band energies, 4 runs (8 atoms, 36 k-points): from 11 s (bands at 200 k-points) to 22 s (bands at 180 k-points) on 16 vCPUs (Intel Xeon), summing to 60 s.", "BoltzTraP2, band interpolation and Boltzmann transport (8 atoms, 5 bands, 409 irreducible k-points): 12 s on 4 vCPUs (AMD EPYC).", "Together these used 20 vCPU-minutes."]}}